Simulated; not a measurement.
{"formula": "Rb2NiI5", "space_group": "I4mm", "property": "plasma frequency and Fermi velocity", "method": {"name": "r²SCAN+U+rVV10 (U = 2.4 eV on Ni)", "program": "The DFT code and BoltzTraP2 26.3.1", "known_error": "In our tests on 28 metals, its plasma frequencies missed the measured ones by 13% in the median and were mostly too high, most of all in the magnets Fe and FeSn, at 1.7 and 2.6 times the measured."}, "notes": ["BoltzTraP2 interpolated the bands from 1063 irreducible k-points. The sums over the Fermi surface are at 300 K, without spin–orbit coupling. The plasma frequency is Drude's, unscreened. All electrons are taken to have one mean free path λ, which isn't calculated. Correlations that make electrons heavier are left out.", "These figures depend on the U, and this method can leave a real Mott insulator metallic.", "These are the figures of the magnetic order that is given, and can change much with that order.", "The remaining notes are on the crystal's structure and ground state.", "r²SCAN+U+rVV10 can choose the wrong magnetic order, or give one to a crystal that really has none."], "caution": "Some of these results are doubtful; see the notes after them.", "structure": {"cell": {"a": 8.32, "c": 9.521}, "sites": [["Rb", "4b", 0, 0.5, 0], ["Ni", "2a", 0, 0, 0.2084], ["I", "2a", 0, 0, 0.9305], ["I", "8c", 0.2218, 0.2218, 0.2518]], "relaxed_in": "r²SCAN+U+rVV10 (U = 2.4 eV on Ni)", "starting_structure": "a calculated one from the Alexandria database"}, "values": {"plasma_frequency_eV": 0.44, "rms_fermi_velocity_1e5_m_per_s": 2.17, "resistivity_times_mean_free_path_1e-16_ohm_m2": 625, "lowest_plasma_frequency_eV": 0.21, "highest_plasma_frequency_eV": 0.52, "resistivity_times_mean_free_path_along_best_axis_1e-16_ohm_m2": 466, "resistivity_times_mean_free_path_along_worst_axis_1e-16_ohm_m2": null, "spin_polarisation_of_current_percent": 99}, "ground_state": {"method": "r²SCAN+U+rVV10", "program": "dft", "energy_above_hull_meV_per_atom": 92, "magnetic_order": "ferromagnetic"}, "notes_on_the_results": {"notes": ["The plasma frequency is 0.52 eV in the ab plane and 0.21 along c, with a root mean square of 0.44.", "The resistivity times λ is 466 × 10⁻¹⁶ Ω m² in the ab plane and 2000 along c, with a harmonic mean of 625. A product of over 999 isn't given as a value, since it is only rough, and the k-mesh's noise can make it far too low.", "The mean plasma frequency is 0.44 eV for the majority spin and 0.03 eV for the minority spin, which add in squares. In these sums the two spins have 0.06 and 0.00 states per eV and atom. With one relaxation time, the current's spin polarisation is 99%, in favour of the majority spin.", "In this method it has few carriers, whose number rests on a slight overlap of the bands, so these figures are only rough.", "The remaining notes are on the crystal's structure and ground state.", "The crystal comes out as a metal with its U, which suits insulators: a U favours moments, and an order of charges or orbitals that would open a gap can be missed.", "Spin–orbit coupling takes the ground state's density of states at the Fermi level from 0.09 to 0.13 per eV per atom."]}, "run_times": {"this_property": ["r²SCAN+U+rVV10 single point with band energies, 10 runs (8 atoms, 288 k-points, spin-polarised): from 15 s (bands at 75 k-points) to 2.7 min (bands at 531 k-points) on 16 vCPUs, summing to 13 min.", "BoltzTraP2, band interpolation and Boltzmann transport, 5 runs (8 atoms, 8 bands): from 3 s (30 irreducible k-points) to 9 s (1,063 irreducible k-points) on 4 vCPUs (Intel Xeon), summing to 22 s.", "Together these used 3.6 vCPU-hours."]}}